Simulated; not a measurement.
{"material": "amorphous B₄₅N₄₅C₁₀ at 1.925 g/cm³", "nominal_atomic_percent": {"B": 45.0, "C": 10.0, "N": 45.0}, "how_its_cells_were_made": "Learned potentials (NEPs) cooled 6 melts of about 100 atoms (starting temperature 4100 to 4700 K) at 9.1 to 38 K/ps, at the stated density. Of several coolings of each, the amorphous one of lowest energy was annealed by the learned potential PET-MAD. The amorphous ones were 6 from NEP89. VASP, in r²SCAN+rVV10 without spin, then relaxed each glass's atoms at 0 K. Springs hindered gas molecules from forming while it was hot. The density is an input. So fast a quench leaves far more dangling bonds than a real film has, and the composition may really crystallise or unmix.", "cell": "Number 4 of 6. One cell's values scatter about the glass's.", "atoms_in_the_cell": {"B": 45, "C": 10, "N": 45}, "structure": {"method": "A learned potential's quench, last relaxed in r²SCAN+rVV10 by our DFT code.", "cubic_cell_side_angstrom": 10.218, "positions_angstrom": {"B": [[3.66, 2.11, 4.36], [3.23, 4.49, 5.46], [1.88, 1.78, 1.7], [8.04, 2.49, 5.09], [5.17, 8.29, 1.38], [9.54, 6.98, 6.06], [1.25, 7.54, 7.18], [5.98, 2.28, 3.72], [4.12, 1.93, 2.14], [7.66, 6.74, 4.49], [2.94, 3.93, 1.22], [7.31, 2.94, 1.6], [3.42, 1.22, 8.24], [6.78, 8.64, 3.31], [4.4, 2.47, 6.56], [7.96, 8.93, 5.7], [6.47, 0.97, 5.85], [0.95, 5.07, 6.37], [5.64, 1.21, 8.19], [5.19, 7.69, 7.84], [2.42, 0.04, 0.99], [8.99, 4.74, 5.31], [9.41, 2.81, 0.43], [0.73, 8.33, 9.69], [9.58, 0.4, 9.37], [1.75, 0.79, 6.56], [3.06, 9.15, 7.48], [4.41, 10.05, 10.08], [7.58, 1.59, 9.98], [8.55, 9.83, 2.32], [9.11, 5.14, 0.9], [8.61, 0.72, 6.83], [2.13, 1.22, 4.22], [1.54, 5.98, 0.58], [9.68, 8.92, 7.6], [4.0, 6.11, 1.28], [7.2, 4.42, 3.68], [2.23, 8.9, 5.2], [5.23, 4.12, 2.17], [2.9, 6.8, 4.39], [6.41, 0.23, 1.53], [2.92, 8.06, 0.34], [0.6, 3.64, 0.64], [10.17, 2.74, 6.28], [2.25, 3.09, 7.06]], "C": [[6.13, 6.58, 7.84], [7.06, 3.0, 8.3], [6.62, 5.46, 7.92], [0.9, 0.09, 1.24], [6.01, 6.37, 2.69], [8.77, 7.63, 0.99], [7.03, 4.19, 8.02], [0.01, 9.56, 0.23], [0.4, 0.53, 2.51], [9.04, 8.93, 1.08]], "N": [[5.18, 5.55, 2.01], [6.89, 1.63, 1.05], [8.7, 6.14, 5.25], [0.34, 5.07, 0.6], [5.97, 7.7, 2.5], [1.81, 3.09, 1.06], [6.43, 3.47, 2.81], [2.55, 8.07, 4.12], [1.87, 0.16, 5.26], [8.38, 3.75, 1.04], [7.38, 8.16, 4.54], [3.2, 1.08, 1.55], [6.92, 5.85, 3.57], [4.08, 3.18, 5.33], [8.49, 6.44, 0.92], [2.25, 4.46, 6.58], [1.33, 1.42, 3.06], [3.08, 9.45, 0.01], [1.19, 2.15, 6.73], [7.09, 9.87, 2.66], [3.46, 2.57, 7.66], [9.33, 0.07, 7.98], [8.13, 3.86, 4.57], [0.58, 6.46, 6.5], [7.48, 10.18, 6.23], [6.93, 1.73, 8.67], [4.11, 7.46, 0.9], [10.08, 4.17, 6.03], [3.32, 5.54, 4.55], [2.27, 8.31, 6.61], [4.19, 3.33, 1.69], [0.47, 8.14, 8.32], [8.94, 1.96, 6.13], [4.72, 1.67, 3.44], [9.1, 8.32, 6.4], [2.54, 0.27, 7.68], [6.82, 1.83, 4.73], [2.83, 5.34, 0.99], [4.58, 0.83, 9.06], [9.43, 0.4, 3.04], [4.31, 8.59, 7.87], [1.65, 7.37, 0.19], [5.44, 1.42, 6.75], [5.44, 9.62, 0.84], [9.01, 1.63, 9.97]]}}, "density": {"method": "It's an input.", "g_per_cm3": 1.93}, "pressure": {"method": "The static pressure at that density, in r²SCAN+rVV10 by our DFT code.", "known_error": "It was within 1.5 GPa of VASP's in 19 films. It depends on the quench, and isn't a prediction of a deposited film's stress.", "gpa": -1.6}, "thermal_conductivity": {"method": "Calculated by the harmonic theory of Allen and Feldman, in r²SCAN+rVV10 without spin, by our plane-wave PAW DFT code. That relaxed the cell's atoms again at its volume, to 0.003 eV/Å, and found its force constants by perturbation theory, at 500 eV and the k-point (¼, ¼, ¼). They were interpolated to 4×4×4 wavevectors. The long-ranged forces of the Born charges are left out in this cell, and the levels there are smeared by 0.05 eV. A mode's diffusivity sums its couplings to the others by the heat flux, and we gave that sum's delta function a Gaussian's standard deviation of 2.4 meV, which is four spacings of the lower half of the modes. The modes have Bose–Einstein statistics, and the structure is frozen at every temperature. Anharmonicity, the long free paths of sound waves, any electrons' heat and a film's interfaces are left out.", "known_error": "It failed its check, and can read far too low. For 17 films of silicon nitride, silicon and carbon at room temperature, it gave a median 0.7 of the measured value, and 0.4 to 1.0 for eight in ten. It told them apart no better than one constant does. Hydrogenated silicon came out at a third of the measured value, and a bulk diamond-like carbon at under a tenth. Three carbon films read 0.8 to 1.5 at room temperature, and 0.4 to 0.9 at 100 K.", "at_300_k_w_per_m_k": 1.38, "along_x_y_and_z_at_300_k_w_per_m_k": [1.46, 1.82, 0.863], "by_temperature_w_per_m_k": {"100 K": 0.382, "150 K": 0.644, "200 K": 0.911, "250 K": 1.16, "300 K": 1.38, "400 K": 1.72, "500 K": 1.95, "600 K": 2.12}, "notes_on_the_results": {"cautions": ["Its response to a field was very uneven, or off by over 10% by the program's estimate, so it was run again without the field."]}}, "run_times": ["r²SCAN+rVV10 relaxation, perturbation theory with a field and Allen–Feldman sums in our DFT code (100 atoms): 521 s on 16 vCPUs (AMD EPYC).", "r²SCAN+rVV10 relaxation, perturbation theory and Allen–Feldman sums in our DFT code (100 atoms): 453 s on 16 vCPUs (AMD EPYC)."]}